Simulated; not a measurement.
{"formula": "FeCo2AuN", "space_group": "P4/mmm", "property": "Bader charges", "method": {"name": "r²SCAN, with Bader's analysis of the density", "program": "our DFT code", "known_error": "In our tests on over 100 crystals, our DFT code's and VASP's mean charges of an element differed by 0.01 e in the median, and by about 0.3 e at most, in perchlorates, where our DFT code's match a calculation with all the electrons."}, "notes": ["A Bader charge is not an oxidation state: in a salt it's usually smaller, and in an alloy it also counts how the atoms share the space.", "Our own script averages the atoms' charges, and gives any maximum of the density on a bond between two like atoms of a non-metal or metalloid to those atoms.", "Electrons between the atoms, as in an electride, count as an atom's unless the density has a maximum there.", "The values leave out spin–orbit coupling.", "The remaining notes are on the crystal's structure and ground state.", "r²SCAN can give a metal moments that are too large, or that the real one lacks, and can choose the wrong order.", "r²SCAN puts the magnetic metals Cr, Fe and Co too low in energy beside many of their compounds, so this crystal's energy above the hull may be too high."], "structure": {"cell": {"a": 3.811, "c": 3.91}, "sites": [["Fe", "1a", 0, 0, 0], ["Co", "2e", 0, 0.5, 0.5], ["Au", "1c", 0.5, 0.5, 0], ["N", "1b", 0, 0, 0.5]], "relaxed_in": "r²SCAN", "starting_structure": "a calculated one from the Alexandria database"}, "values": {"mean_charges_e": {"Fe": 0.96, "Co": 0.65, "Au": -0.84, "N": -1.42}, "mean_basin_volumes_Å3": {"Fe": 9.4, "Co": 9.8, "Au": 19.4, "N": 8.4}}, "ground_state": {"method": "r²SCAN", "program": "our DFT code", "energy_above_hull_meV_per_atom": 62, "magnetic_order": "ferromagnetic"}, "run_times": {"this_property": ["Our DFT code, r²SCAN single point with Bader charges (5 atoms, 1,458 k-points, spin-polarised): 47 s on 4 vCPUs (AMD EPYC)."]}}